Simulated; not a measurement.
{"formula": "LiURuO6", "space_group": "P-31c", "property": "electric field gradients and quadrupole couplings", "method": {"name": "r²SCAN", "program": "dft", "known_error": "In our tests on 74 crystals, none a known magnet or with a U, 83 quadrupole couplings lay typically 10% from the measured ones, but small ones can be far off, and in four salts with nearly degenerate d orbitals Fe's Mössbauer splittings were mostly 1.6 to 3 times too large."}, "notes": ["The gradients are for atoms at rest. Vzz is the tensor's principal value of largest size. A coupling is the size of eQVzz/h, for the isotope's tabulated quadrupole moment Q (Stone, IAEA, INDC(NDS)-0833, 2021).", "Spin–orbit coupling is left out, which can move the gradients at and beside U. In our tests it moved some heavy elements' by next to nothing, and Bi's in Bi₂Se₃ by over half.", "The gradients are those of the magnetic state, whose order, uneven filling of the orbitals or slight distortion can give a site a gradient or an asymmetry that the structure's symmetry forbids. Where it makes a site's atoms differ, the largest is given. An NQR line leaves out the hyperfine field of that order, which would split it.", "The remaining notes are on the crystal's structure and ground state.", "The magnetic orders were compared without spin–orbit coupling, which is strong on Ru, and can change which is lowest.", "r²SCAN can choose the wrong magnetic order, or give one to a crystal that really has none."], "caution": "The crystal's structure or ground state is in some doubt; see the notes after the results.", "structure": {"cell": {"a": 5.038, "c": 9.309}, "sites": [["Li", "2c", "1/3", "2/3", 0.25], ["U", "2b", 0, 0, 0], ["Ru", "2d", "2/3", "1/3", 0.25], ["O", "12i", 0.0228, 0.3477, 0.6307]], "relaxed_in": "r²SCAN", "starting_structure": "a calculated one from the Alexandria database"}, "values": {"sites": {"Li": {"Vzz_1e21_V_per_m2": -0.05, "asymmetry": 0.0, "Vzz_axis": "along c", "isotope": "7Li", "quadrupole_coupling_size_MHz": 0.048, "highest_NQR_line_MHz": 0.024}, "U": {"Vzz_1e21_V_per_m2": null}, "Ru": {"Vzz_1e21_V_per_m2": -0.87, "asymmetry": 0.0, "isotope": "101Ru", "quadrupole_coupling_size_MHz": 9.72, "highest_NQR_line_MHz": 2.91}, "O": {"Vzz_1e21_V_per_m2": 6.29, "asymmetry": 0.37, "isotope": "17O", "quadrupole_coupling_size_MHz": 3.89, "highest_NQR_line_MHz": 1.14}}}, "ground_state": {"method": "r²SCAN", "program": "dft", "energy_above_hull_meV_per_atom": 29, "magnetic_order": "antiferromagnetic"}, "notes_on_the_results": {"notes": ["In 10²¹ V/m², Vzz comes out as −17.0 (asymmetry 0.00) at U. That isn't given as a value, since the f shell may be partly filled, and this calculation can't be relied on for which of its orbitals are filled.", "The remaining notes are on the crystal's structure and ground state.", "Without a U, the gap in r²SCAN of a compound with moments on an open d shell can be several times too narrow."]}, "run_times": {"this_property": ["r²SCAN single point with electric field gradients (18 atoms, 256 k-points, spin-polarised): 28 s on 16 vCPUs (Intel Xeon)."]}}